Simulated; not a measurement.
{"formula": "GdRhIn", "space_group": "P-62m", "property": "electric field gradients and quadrupole couplings", "method": {"name": "r²SCAN", "program": "dft", "known_error": "In our tests on 74 crystals, none a known magnet or with a U, 83 quadrupole couplings lay typically 10% from the measured ones, but small ones can be far off, and in four salts with nearly degenerate d orbitals Fe's Mössbauer splittings were mostly 1.6 to 3 times too large."}, "notes": ["The gradients are for atoms at rest. Vzz is the tensor's principal value of largest size. A coupling is the size of eQVzz/h, for the isotope's tabulated quadrupole moment Q (Stone, IAEA, INDC(NDS)-0833, 2021). A site's number counts its element's sites in the structure's order.", "Spin–orbit coupling is left out, which can move the gradients at and beside Gd and In. In our tests it moved some heavy elements' by next to nothing, and Bi's in Bi₂Se₃ by over half.", "The gradient at Gd is less sure than the known error says: in our tests on three metals, Gd's was 0.4 to 1.6 times the measured one.", "The remaining notes are on the crystal's structure and ground state.", "A real form can lie above another if it is made at high pressure or temperature. DFT can also misrank two forms, as r²SCAN puts rutile above anatase, and hcp Co above bcc.", "r²SCAN can choose the wrong magnetic order in a metal."], "caution": "Some of these results are doubtful; see the notes after them.", "structure": {"cell": {"a": 7.501, "c": 3.964}, "sites": [["Gd", "3f", 0.4086, 0, 0], ["Rh", "1a", 0, 0, 0], ["Rh", "2d", "1/3", "2/3", 0.5], ["In", "3g", 0.7463, 0, 0.5]], "relaxed_in": "r²SCAN", "starting_structure": "a measured one from the Crystallography Open Database"}, "values": {"sites": {"Gd": {"Vzz_1e21_V_per_m2": -4.46, "asymmetry": 0.28, "isotope": "155Gd", "quadrupole_coupling_size_MHz": 137, "highest_NQR_line_MHz": 69.4}, "Rh1": {"Vzz_1e21_V_per_m2": 4.86, "asymmetry": 0.01}, "Rh2": {"Vzz_1e21_V_per_m2": 11.5, "asymmetry": 0.04}, "In": {"Vzz_1e21_V_per_m2": 2.41, "asymmetry": 0.91, "Vzz_axis": "at right angles to c", "isotope": "115In", "quadrupole_coupling_size_MHz": 45.1, "highest_NQR_line_MHz": 6.99}}}, "ground_state": {"method": "r²SCAN", "program": "dft", "energy_above_hull_meV_per_atom": 9, "magnetic_order": "antiferromagnetic", "kind_of_order_is_decided_in_this_method": false}, "notes_on_the_results": {"notes": ["By Löwdin's projections, In's p orbital along the axis of Vzz holds 0.73 electrons, and the two across it 0.74 each on average. These counts move charge from anions to cations, so they compare only between sites with like neighbours, and to about 0.03 electron. In our tests an imbalance of under 0.2 electron followed the gradient poorly.", "At Gd, Rh1 and Rh2, a coarser mesh of k-points may change the gradient by up to a quarter, or by 0.04 × 10²¹ V/m² where it is small.", "The gradients are those of the magnetic state, whose order, uneven filling of the orbitals or slight distortion can give a site a gradient or an asymmetry that the structure's symmetry forbids. Where it makes a site's atoms differ, the largest is given. Vzz runs from −2.19 to +2.41 at In. An NQR line leaves out the hyperfine field of that order, which would split it.", "Where the asymmetry is near 1, Vzz's sign and axis say little.", "The remaining notes are on the crystal's structure and ground state.", "The crystal lies 9 meV per atom above another structure of this formula, one built by analogy with a form of LuRhIn, in space group Pnma.", "The magnetic order is undecided, since the lowest states are too close to rank with confidence."]}, "run_times": {"this_property": ["r²SCAN single point with electric field gradients, 2 runs (18 atoms, spin-polarised): 2.4 min (240 k-points) and 7.0 min (480 k-points) on 16 vCPUs (AMD EPYC).", "r²SCAN single point (18 atoms, 7×7×7 k-mesh, spin-polarised): 2.3 min on 16 vCPUs (AMD EPYC).", "Together these used 3.1 vCPU-hours."]}}